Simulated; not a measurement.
{"formula": "NiPt4Au", "space_group": "P4/mmm", "property": "electric field gradients and quadrupole couplings", "method": {"name": "r²SCAN", "program": "our DFT code", "known_error": "These runs use our DFT code's usual PAW data, as the ground state did."}, "notes": ["The gradients are for atoms at rest. Vzz is the tensor's principal value of largest size. A coupling is the size of eQVzz/h, for the isotope's tabulated quadrupole moment Q (Stone, IAEA, INDC(NDS)-0833, 2021). A site's number counts its element's sites in the structure's order.", "Spin–orbit coupling is left out, which can move the gradients at and beside Pt and Au. In our tests it moved some heavy elements' by next to nothing, and Bi's in Bi₂Se₃ by over half.", "The gradients are those of the magnetic state, whose order, uneven filling of the orbitals or slight distortion can give a site a gradient or an asymmetry that the structure's symmetry forbids. Where it makes a site's atoms differ, the largest is given. An NQR line leaves out the hyperfine field of that order, which would split it.", "The remaining notes are on the crystal's structure and ground state.", "r²SCAN can give a metal moments that are too large, or that the real one lacks, and can choose the wrong order."], "caution": "Some of these results are doubtful; see the notes after them.", "structure": {"cell": {"a": 2.767, "c": 11.696}, "sites": [["Ni", "1a", 0, 0, 0], ["Pt", "2g", 0, 0, 0.3186], ["Pt", "2h", 0.5, 0.5, 0.146], ["Au", "1d", 0.5, 0.5, 0.5]], "relaxed_in": "r²SCAN", "starting_structure": "a calculated one from the Alexandria database"}, "values": {"sites": {"Ni": {"Vzz_1e21_V_per_m2": 3.04, "asymmetry": 0.0, "isotope": "61Ni", "quadrupole_coupling_size_MHz": 11.9, "highest_NQR_line_MHz": 5.96}, "Pt1": {"Vzz_1e21_V_per_m2": -0.51, "asymmetry": 0.0}, "Pt2": {"Vzz_1e21_V_per_m2": -0.3, "asymmetry": 0.0}, "Au": {"Vzz_1e21_V_per_m2": -1.44, "asymmetry": 0.0, "Vzz_axis": "along c", "isotope": "197Au", "quadrupole_coupling_size_MHz": 19.0, "highest_NQR_line_MHz": 9.49}}}, "ground_state": {"method": "r²SCAN", "program": "our DFT code", "energy_above_hull_meV_per_atom": 31, "magnetic_order": "ferromagnetic"}, "notes_on_the_results": {"notes": ["At Au, a coarser mesh of k-points changes the gradient by 13%.", "By Löwdin's projections in our DFT code, Au's d orbitals hold 9.70 electrons, and dxy + dx²−y² − (dxz + dyz)/2 − dz² is +0.01, with z along the axis of Vzz. These counts move charge from anions to cations, so they compare only between sites with like neighbours, and to about 0.03 electron. A positive imbalance makes Vzz more positive, but uneven p orbitals, which aren't counted, often outweigh it.", "The gradient at Pt1 and Pt2 is what is left of large parts that cancel.", "The gradient at Au is less sure than the known error says. Those of linear gold(I) were 11 to 38% too small, and those of square-planar gold(III) up to 1.9 mm/s off, most of all where the measured one is near zero.", "The gradient at Ni is less sure than the known error says. In our repeats of gradients over 0.3 × 10²¹ V/m² that passed our other checks, our DFT code's and VASP's sizes differed by over a quarter at 17 of 48 sites of Ni, against 4% of the sites of most other elements.", "At Ni, Pt1 and Pt2, a coarser mesh of k-points may change the gradient by up to a quarter, or by 0.04 × 10²¹ V/m² where it is small.", "We haven't compared a gradient at Pt1 and Pt2 with measurement, so the known error doesn't cover it."]}, "run_times": {"this_property": ["Our DFT code, r²SCAN single point with electric field gradients (6 atoms, 4,410 k-points, spin-polarised): 48 s on 16 vCPUs (Intel Xeon).", "Our DFT code, r²SCAN single point with electric field gradients on a coarser k-mesh as a check (6 atoms, 2,048 k-points, spin-polarised): 3.1 min on 4 vCPUs (Intel Xeon).", "Our DFT code, r²SCAN single point (6 atoms, 1,296 k-points, spin-polarised): 78 s on 4 vCPUs (AMD EPYC).", "Together these used 30 vCPU-minutes."]}}